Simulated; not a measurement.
{"formula": "MgZrO3", "space_group": "R3c", "property": "Raman spectrum", "method": {"name": "harmonic modes at Γ, from force constants, Born charges and Raman tensors by perturbation theory in r²SCAN, with Placzek's formula for a powder's areas at 532 nm and 300 K, off resonance", "program": "The DFT code, with our own scripts for the modes, their symmetries and their areas", "known_error": "In our tests on 40 insulators, half of 110 measured Raman lines were met within 1.4%, and nine in ten within 7%; the line of largest area was the one that is measured strongest in 8 of 10 crystals (whose spectra we took from memory), and no efficiency was set against a measured one."}, "notes": ["Strongest means of largest area. Widths aren't calculated, and a narrow line may stand taller.", "Only a few kinds of bond are examined in naming a mode's motion, so it may also stretch others.", "The remaining notes are on the crystal's structure and ground state.", "The gap in r²SCAN is typically 20 to 30% too narrow, by our tests."], "caution": "Some of these results are doubtful; see the notes after them.", "values": {"lines_allowed_by_symmetry": 13, "strongest_line_cm-1": 220, "strongest_line_percent_of_area": 14, "strongest_line_efficiency_1e-9_per_cm_per_sr": 51, "total_efficiency_1e-9_per_cm_per_sr": 360, "lines": [{"frequency_cm-1": 220, "symmetry": "E", "area_percent_of_strongest": 100, "kinetic_energy_and_motion": "Zr 78%, O 16%"}, {"frequency_cm-1": 248, "symmetry": "A1", "area_percent_of_strongest": 82, "kinetic_energy_and_motion": "O 47%, Zr 42%"}, {"frequency_cm-1": 255, "symmetry": "E", "area_percent_of_strongest": 36, "kinetic_energy_and_motion": "O 67%, Mg 23%; stretches Mg–O"}, {"frequency_cm-1": 297, "symmetry": "E", "area_percent_of_strongest": 44, "kinetic_energy_and_motion": "O 78%"}, {"frequency_cm-1": 306, "symmetry": "A1", "area_percent_of_strongest": 9, "kinetic_energy_and_motion": "Mg 70%, O 29%; stretches Mg–O"}, {"frequency_cm-1": 309, "symmetry": "E", "area_percent_of_strongest": 46, "kinetic_energy_and_motion": "O 49%, Mg 27%, Zr 24%"}, {"frequency_cm-1": 362, "symmetry": "E", "area_percent_of_strongest": 46, "kinetic_energy_and_motion": "Mg 63%, O 31%; stretches Mg–O"}, {"frequency_cm-1": 401, "symmetry": "E", "area_percent_of_strongest": 17, "kinetic_energy_and_motion": "Mg 54%, O 45%; stretches Mg–O"}, {"frequency_cm-1": 434, "symmetry": "E", "area_percent_of_strongest": 83, "kinetic_energy_and_motion": "O 96%; stretches Zr–O"}, {"frequency_cm-1": 451, "symmetry": "A1", "area_percent_of_strongest": 44, "kinetic_energy_and_motion": "O 98%; stretches Mg–O"}, {"frequency_cm-1": 510, "symmetry": "A1", "area_percent_of_strongest": 92, "kinetic_energy_and_motion": "O 98%; stretches Zr–O"}, {"frequency_cm-1": 544, "symmetry": "E", "area_percent_of_strongest": 19, "kinetic_energy_and_motion": "O 94%; stretches Zr–O"}, {"frequency_cm-1": 569, "symmetry": "E", "area_percent_of_strongest": 79, "kinetic_energy_and_motion": "O 96%; stretches Zr–O"}], "optical_modes_by_where_symmetry_allows_them": {"Raman and infrared": "4A1 + 9E", "neither Raman nor infrared": "5A2"}, "mean_electronic_permittivity": 4.02}, "structure": {"cell": {"a": 5.288, "c": 14.237}, "sites": [["Mg", "6a", 0, 0, 0], ["Zr", "6a", 0, 0, 0.2119], ["O", "18b", 0.0326, 0.3642, 0.2724]], "relaxed_in": "r²SCAN", "starting_structure": "a calculated one from the Alexandria database"}, "ground_state": {"method": "r²SCAN", "program": "dft", "energy_above_hull_meV_per_atom": 48, "magnetic_order": "none"}, "notes_on_the_results": {"notes": ["The line at 510 cm⁻¹ is 92% as strong as the strongest, so a small error could make them change places.", "Polar modes are given at their transverse frequencies, with only the Raman area that is scattered within about 15 cm⁻¹ of those. Their longitudinal and oblique waves scatter at other frequencies, up to 757 cm⁻¹, and are left out of the lines, the total and the shares.", "A separate calculation of its harmonic spectrum, by frozen waves, found no imaginary mode at its own wavevectors.", "The remaining notes are on the crystal's structure and ground state.", "Learned potentials relaxed some other structures of this formula and put them higher, and DFT didn't calculate them, so one may still be lower."]}, "run_times": {"this_property": ["r²SCAN DFPT Γ-point phonons, permittivity and Born charges with their ground state (10 atoms, 108 k-points, further k-points of its own for the field's response): 23 s on 4 vCPUs (AMD EPYC 9R45).", "r²SCAN DFPT Raman tensors and χ⁽²⁾ with their ground state (10 atoms, 3×3×3 k-mesh, 4×4×4 k-mesh for the density and further k-points of its own for the field's response): 18 s on 16 vCPUs (AMD EPYC).", "Together these used 6.3 vCPU-minutes."]}}